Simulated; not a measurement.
{"formula": "C14H11O4Rb", "space_group": "C2/c", "property": "band gap under pressure", "method": {"name": "r²SCAN+rVV10, from cells of slightly less and more volume with the shape and atoms relaxed, at 0 K", "program": "dft", "known_error": "In our tests of r²SCAN on nine mostly stiff crystals without moments, the gap's dE/d ln V was on average 1.0 eV from the measured one and its dE/dP 7 meV per GPa, though a soft crystal's error per GPa can be many times that."}, "notes": ["Its molecules, chains or layers are only weakly bound to one another, so the modulus, and any slope per GPa, is rough.", "The remaining notes are on the crystal's structure and ground state.", "The gap in r²SCAN+rVV10 is typically 20 to 30% too narrow, by our tests."], "structure": {"cell": {"a": 28.891, "b": 3.753, "c": 11.281, "beta": 94.77}, "sites": [["Rb", "4e", 0, 0.4012, 0.25], ["H", "4a", 0, 0, 0], ["H", "8f", 0.1034, 0.0108, 0.7165], ["H", "8f", 0.1377, 0.3988, 0.8803], ["H", "8f", 0.183, 0.1144, 0.302], ["H", "8f", 0.218, 0.4677, 0.4668], ["H", "8f", 0.2406, 0.3856, 0.1777], ["C", "8f", 0.0687, 0.1028, 0.9858], ["C", "8f", 0.1159, 0.1843, 0.0423], ["C", "8f", 0.1284, 0.1079, 0.1617], ["C", "8f", 0.1483, 0.3377, 0.9724], ["C", "8f", 0.1733, 0.1793, 0.2096], ["C", "8f", 0.1929, 0.4116, 0.021], ["C", "8f", 0.2056, 0.3306, 0.1397], ["O", "8f", 0.0376, 0.0062, 0.0563], ["O", "8f", 0.0602, 0.1295, 0.8766]], "relaxed_in": "r²SCAN+rVV10", "starting_structure": "a measured one from the Crystallography Open Database"}, "values": {"gap_slope_with_pressure_meV_per_GPa": -213, "gap_slope_with_log_volume_eV": 2.68, "least_direct_gap_slope_with_log_volume_eV": 1.88, "hydrostatic_bulk_modulus_GPa": 12.6}, "ground_state": {"method": "r²SCAN+rVV10", "program": "dft", "energy_above_hull_meV_per_atom": 145, "band_gap_eV": 3.71, "magnetic_order": "none"}, "notes_on_the_results": {"notes": ["With 2% less and more volume (steps of 0.02 in ln V), and the shape and atoms relaxed, the pressure changes by +0.27 and −0.23 GPa, which is a bulk modulus of 12.6 GPa. Each 1% of volume changes a by 0.23%, b by 0.59% and c by 0.20%, and the angles too.", "The r²SCAN+rVV10 gap changes by −54 meV when squeezed and by +53 meV when stretched, so dE/d ln V is 2.68 eV and dE/dP is −212.5 meV per GPa.", "The least direct gap changes by −38 meV when squeezed and by +37 meV when stretched, so its dE/d ln V is 1.88 eV and its dE/dP is −149.3 meV per GPa.", "The remaining notes are on the crystal's structure and ground state.", "Its volume ends 5% smaller than in the measured structure from which it began. The calculation leaves out thermal and zero-point expansion."]}, "run_times": {"this_property": ["r²SCAN+rVV10 relaxation in a fixed cell, 9 runs (60 atoms, 80 k-points): from 16 s (1 step) to 1.8 min (6 steps) on 16 vCPUs, summing to 7.8 min.", "r²SCAN+rVV10 single point with band energies, 3 runs (60 atoms, bands at 28 k-points): from 12 s (24 k-points) to 21 s (20 k-points) on 16 vCPUs, summing to 51 s.", "Together these used 2.3 vCPU-hours."]}}